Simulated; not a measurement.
{"formula": "La5In3Br", "space_group": "P6_3/mcm", "property": "orbital make-up of the electronic states", "method": {"name": "r²SCAN, with Löwdin's projections of the states", "program": "our DFT code", "known_error": "In our tests on 61 crystals, our DFT code and VASP agreed within 0.05 eV on a centre and 1 point on a share nine times in ten, but another choice of orbitals often changes a share by 10 to 60% of itself, and typically moves a centre by 0.1 eV, or by 0.3 for an early metal's d and 0.7 for a metal's p."}, "notes": ["Our DFT code projects the states on free atoms' orbitals, made orthogonal by Löwdin's method, and our own script averages over energy, so counts and shares are approximate.", "A shell's centre is the mean energy of the middle 80% of its filled states, over all its element's atoms, and its marks are the means around their 10% and 90% points. Its count includes its share of the bonds, so a formally empty shell has one too.", "Energies are from the Fermi level, and states are counted down to −12 eV, or −17 for La 5d, In 5s, In 5p and Br 4p. A shell may have gaps between its marks, so its centre is a mean and needn't be a level. Weight in a distant band can pull a mark far out, and the centre too.", "Densities of states are of both spins, and are converged to about 5%, except beside narrow peaks and in dips. Those at the Fermi level are averaged over about 0.1 eV, so beside a steep edge they take in its tail.", "The rest of the states lies in shells that aren't named, such as most elements' outer s, or in no orbital, as between the atoms. Most metals' empty p shells aren't projected on, so their neighbours' counts and shares take in part of that weight.", "The d shell of La is wide enough to take in part of the neighbours' states, so its weight in the filled states and at the Fermi level can be too high.", "The f shell of La is empty in the free atom, so its count is mixed in from other states, and its weight in the filled states and at the Fermi level depends much on the projection.", "These states are calculated without spin–orbit coupling, which would split Br 4p and In 5p."], "caution": "The crystal's structure or ground state is in some doubt; see the notes after the results.", "structure": {"cell": {"a": 9.797, "c": 7.008}, "sites": [["La", "4d", "1/3", "2/3", 0], ["La", "6g", 0.2671, 0, 0.25], ["In", "6g", 0.6106, 0, 0.25], ["Br", "2b", 0, 0, 0]], "relaxed_in": "r²SCAN", "starting_structure": "a measured one from the Crystallography Open Database"}, "values": {"filled_shells": {"La 5d": {"electrons_per_atom": 2.0, "centre_eV": -1.5, "lower_mark_eV": -5.4, "upper_mark_eV": -0.2}, "La 4f": {"electrons_per_atom": 0.1, "centre_eV": -0.91, "lower_mark_eV": -4.4, "upper_mark_eV": -0.1}, "In 5s": {"electrons_per_atom": 1.2, "centre_eV": -5.04, "lower_mark_eV": -5.7, "upper_mark_eV": -4.1}, "In 5p": {"electrons_per_atom": 2.2, "centre_eV": -1.03, "lower_mark_eV": -2.1, "upper_mark_eV": -0.2}, "Br 4p": {"electrons_per_atom": 5.1, "centre_eV": -6.01, "lower_mark_eV": -6.7, "upper_mark_eV": -4.9}}, "states_at_the_fermi_level_per_eV_per_atom": 0.74, "mean_states_per_eV_per_atom_in_ranges_from_the_fermi_level": {"−1.5 to 0 eV": 0.95, "−0.3 to 0 eV": 1.03, "0 to 0.3 eV": 1.01, "0 to 1.5 eV": 1.01}, "shares_at_the_fermi_level_percent": {"La 5d": 53, "In 5p": 32, "La 4f": 6, "In 5s": 1, "Br 4p": 1, "the rest": 6}, "states_at_the_fermi_level_per_eV_per_atom_of_its_element": {"La 5d": 0.71, "La 4f": 0.084, "In 5s": 0.033, "In 5p": 0.72, "Br 4p": 0.039}}, "ground_state": {"method": "r²SCAN", "program": "our DFT code", "energy_above_hull_meV_per_atom": 0, "magnetic_order": "antiferromagnetic"}, "notes_on_the_results": {"notes": ["Within 1.5 eV of the Fermi level the density of states, per eV and atom and averaged over about 0.1 eV, is highest (2.41) at the upper end of that range. Within 1.5 eV of the Fermi level it is lowest (0.55) at +0.75 eV.", "The remaining notes are on the crystal's structure and ground state.", "DFT often gives a metal weak moments that the real one lacks, so this one's may not be real."]}, "run_times": {"this_property": ["Our DFT code, r²SCAN single point with density of states, 2 runs (18 atoms, 5×5×5 k-mesh, 640-point k-mesh for the density of states, spin-polarised): 3.9 to 4.7 min each on 16 vCPUs (AMD EPYC)."]}}